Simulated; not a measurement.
{"step": "SiHI* → SiI* + H*", "face": "hexagonal MoSi₂(10-11)", "about": "Part of a network of reactions for the thermal atomic layer deposition of MoSi2 on itself. The slab was cut from the crystal at rev-vdW-DF2's lattice (a = 4.612, c = 6.600 Å), and is 6.8 Å thick, with its lowest 45% of atoms held and Si outermost. In rev-vdW-DF2 it had the lowest surface energy, by only 0.7%, of 24 endings of 6 low-index faces that aren't polar, each in its smallest cell, at chemical potentials midway between those of the film's equilibria with its two neighbouring solids. In rev-vdW-DF2's tests of this slab with Cl, CO and an adatom, a finer k-mesh than the energies' moved an energy of adsorption by up to 0.02 eV (1.5%), a wider cell (where the site was the same) by 0.02 eV (1.3%), and more held layers by 0.03 eV (2.0%), where the percentages are of those energies' mean size. The solid MoSi2 of a cycle's reactions is the usual form, against which this one's static energy is +0.028 eV an atom in rev-vdW-DF2. The film is taken to be this form of the crystal, though it may grow in another, or be amorphous.", "method": "Plane-wave PAW DFT in our DFT code. rev-vdW-DF2 made the structures and vibrations, from starts that learned potentials proposed, and r²SCAN+rVV10, optB88-vdW and RPBE are single points on those structures. optB88-vdW is close kin to rev-vdW-DF2, so their agreement shows little, and RPBE has no dispersion, so it binds large fragments too weakly. A star marks what is adsorbed. Each fragment is alone in its cell on a clean face, where a film that grows is crowded and rough. Energies are electronic, with no zero-point energy unless they say so. The slab is Mo18Si42, with its lowest 27 atoms held, in a cell of 1.07 nm² by 22.5 Å, with a dipole correction. Its k-mesh is 2×2 shifted for structures and 3×3 for energies, which are extrapolated from a Gaussian smearing of 0.2 eV. Each energy had a search for lower electronic states. rev-vdW-DF2's also tested for a magnet, and the other methods have spin only where it found one. Wavenumbers are with the slab held still, so by the reduced mass the stretch of a bond to one of its atoms is too low, by up to about half where that atom is much the lighter. Reactants and products are each at their lowest found, and apart, from runs that aren't among those timed here. Atoms count as bonded within 1.22 times the sum of their covalent radii plus 0.1 Å, and hollows of different stacking aren't told apart.", "search": "The learned potential PET-MAD began 18 scans and 40 guesses with the bonds half made, and refined the lowest, which it also tried at 24 other places. Another learned potential climbed from 32 copies of the lowest tops. DFT tried 3 of the lowest paths, and a lower one may exist. Moves between sites and conformers are taken to be faster than the step. One calculator jumped between all these structures, which is the likely cause of any warning on its trajectory's energy.", "known_errors": ["Against 15 barriers of small molecules on Ru, Rh, Ir and NiAl, derived from measurements (three are those of functionals that match molecular beams, one of them RPBE), the mean absolute error was 0.41 eV (46% of the mean size) in rev-vdW-DF2, 0.50 (55%) in r²SCAN+rVV10, 0.35 (39%) in optB88-vdW and 0.16 (18%) in RPBE. On average rev-vdW-DF2 put the 7 from the gas 0.56 eV (77%) too low, the 5 splittings on the surface 0.29 eV (31%) too low and the 3 recombinations 0.28 eV (22%) too high. In rev-vdW-DF2, 29 differences between them of over 0.2 eV (0.87 on average) were 58% off, and 86% had the right sign. So rev-vdW-DF2 missed our pass mark (0.2 eV and 25%, with differences under 50% off and 85% right in sign). RPBE met it. Trends between faces are barely tested. No measured case had a halogen, a precursor or a large ligand, or was on Mo or a silicide.", "A random 162 steps were searched again on PET-MAD alone, about three times as hard and from another seed. In rev-vdW-DF2 its top was over 0.1 eV lower (about 14% of a typical barrier) in 24, and that much higher in 11. Only 10 of the lower ones were converged saddles that lead to the products, and those were at most 0.5 eV lower.", "As a test of the program alone, VASP made r²SCAN+rVV10 single points on the same structures for 1099 steps of smaller fragments without spin. Its barriers differed from our DFT code's by a mean 0.004 eV (0.6% of their mean size), and by at most 0.03."], "outcome": "In DFT a rough band between a minimum of the reactants and one of the products showed no saddle above both, so the top is the highest minimum on it.", "top_above_the_reactants_eV": {"rev-vdW-DF2": 0.12, "r²SCAN+rVV10": 0.13, "optB88-vdW": 0.24, "RPBE": -0.03, "range": "0.27 eV, 208% of their mean size (0.12 eV without RPBE)"}, "reaction_energy_eV": {"rev-vdW-DF2": -0.44, "r²SCAN+rVV10": -0.52, "optB88-vdW": -0.34, "RPBE": -0.59, "range": "0.25 eV, 53% of their mean size (0.18 eV without RPBE)", "signs": "agree"}, "rates": {"about": "By transition-state theory, at kT/h over the highest in free energy of the top and the two sides, with no tunnelling, diffusion or count of equivalent paths. Where two fragments meet, a constant is per site, and is to be multiplied by both coverages. The adsorbate's atoms vibrate harmonically on a rigid slab, with imaginary modes and those under 50 cm⁻¹ raised to that, which understates the entropy of what is loosely bound.", "°C": [200, 300, 400], "forward": {"rev-vdW-DF2_zero_point_change_to_the_top_eV": -0.04, "rev-vdW-DF2_prefactor_over_the_top_at_300_°C_per_s": "1.5e+13", "log10_rate_constant_per_s": {"rev-vdW-DF2": [12.2, 12.5, 12.6], "r²SCAN+rVV10": [12.2, 12.4, 12.6], "optB88-vdW": [11.0, 11.4, 11.8], "RPBE": [13.0, 13.1, 13.1], "range": [2.0, 1.7, 1.3], "range_without_RPBE": [1.2, 1.1, 0.8]}}, "backward": {"rev-vdW-DF2_zero_point_change_to_the_top_eV": -0.02, "rev-vdW-DF2_prefactor_over_the_top_at_300_°C_per_s": "1.7e+13", "log10_rate_constant_per_s": {"rev-vdW-DF2": [7.3, 8.5, 9.3], "r²SCAN+rVV10": [6.4, 7.7, 8.6], "optB88-vdW": [7.1, 8.3, 9.1], "RPBE": [6.6, 7.8, 8.7], "range": [0.9, 0.8, 0.7], "range_without_RPBE": [0.9, 0.8, 0.7]}}}, "in_rev-vdW-DF2": {"apart": {"SiHI*": "Si to 1 Mo and 1 Si; I to 1 Si", "H*": "H to 1 Mo and 1 Si", "SiI*": "Si to 2 Mo and 3 Si"}, "along_the_path": {"before": {"eV_against_the_top_on_the_structures_mesh": 0.0, "parting_Si1–H2_Å": 1.87, "bonded": "Si to 2 Mo and 2 Si; H to 1 Mo"}, "top": {"eV_against_the_top_on_the_structures_mesh": 0.0, "parting_Si1–H2_Å": 1.87, "bonded": "Si to 2 Mo and 2 Si; H to 1 Mo"}, "after": {"eV_against_the_top_on_the_structures_mesh": -0.29, "parting_Si1–H2_Å": 2.98, "bonded": "Si to 2 Mo and 2 Si; H to 1 Mo and 1 Si"}}, "at_the_top": {"bonds_to_the_slab_Å": {"Si1–Si(s)": [2.51, 2.53], "Si1–Mo(s)": [2.53, 2.65], "H2–Mo(s)": [1.79]}, "own_bonds_Å": {"Si1–H2": 1.87, "Si1–I3": 2.48}, "bader_charge_e": -0.27, "bader_charges_e": {"Si1": 0.53, "H2": -0.36, "I3": -0.44}, "work_function_eV": {"clean": 5.07, "with_it": 4.99}, "d_band_centre_of_the_bonded_atoms_when_clean_eV": -0.19, "largest_move_of_a_slab_atom_Å": 0.39, "wavenumbers_cm-1": "28 34 99 183 203 397 436 519 1615", "structure_Å": "Si1 0.00 0.00 0.47; H2 0.30 1.84 0.64; I3 0.68 -0.21 2.85; Mo(s) 1.37 -0.83 -1.64; Mo(s) 0.01 1.97 -1.12; Si(s) -0.79 -2.18 -0.54; Si(s) -2.43 0.49 0.06"}}, "notes": ["Another path has a saddle in rev-vdW-DF2, at +0.21 eV from this top."], "notes_on_the_results": {"doubts": ["SiHI* moves an atom of the slab by 0.79 Å, so it doesn't simply lie on the face as that was cut."]}, "run_times": ["a search for a fragment's poses with the learned potential PET-MAD (63 atoms): 106 s on 16 vCPUs (AMD EPYC).", "a search for a step's saddles with the learned potential PET-MAD (63 atoms): 742 s on 16 vCPUs (AMD EPYC).", "rev-vdW-DF2 search for a saddle and its ends in our DFT code, with the learned potential PET-MAD choosing the steps, 2 runs (63 atoms): 260 to 1,127 s each on 16 vCPUs (Intel Xeon).", "rev-vdW-DF2 relaxation of a slab in our DFT code (60 atoms): 35 s on 16 vCPUs (Intel Xeon).", "rev-vdW-DF2 single point on a slab in our DFT code, with a search for lower electronic states, 3 runs (60 to 63 atoms): 17 to 286 s each on 16 vCPUs (AMD EPYC, Intel Xeon).", "r²SCAN+rVV10 single point on a slab in our DFT code, with a search for lower electronic states, 2 runs (60 to 63 atoms): 61 to 74 s each on 16 vCPUs (AMD EPYC).", "optB88-vdW single point on a slab in our DFT code, with a search for lower electronic states, 2 runs (60 to 63 atoms): 25 to 101 s each on 16 vCPUs (AMD EPYC, Intel Xeon).", "RPBE single point on a slab in our DFT code, with a search for lower electronic states, 2 runs (60 to 63 atoms): 18 to 34 s each on 16 vCPUs (AMD EPYC, Intel Xeon).", "searches for saddles and their ends with a learned potential, and not DFT (63 atoms): 28 s on one shared H100.", "rev-vdW-DF2 force constants of an adsorbate by finite differences in our DFT code (63 atoms): 478 s on 16 vCPUs (Intel Xeon)."]}